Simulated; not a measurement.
{"material": "amorphous Ta₂O₅", "defect": "O vacancy", "method": "These results are calculated by density functional theory, in the hybrid HSE06 unless a key names another functional. The film is modelled by 6 periodic cells, with no surface, which were chosen from 8 for a low energy and a wide gap. First the learned potential PET-MAD-S 1.6 quenched them from the melt at about 70 K/ps, with springs to keep hot anions from pairing. r²SCAN then aged each by keeping whichever of over 100 local disturbances lowered it, and r²SCAN+rVV10 relaxed it to zero stress. Plain r²SCAN then relaxed its atoms once more. Each site is a random O atom of a cell. The film only relaxes about the defect, and isn't melted or annealed with it. The search can move the defect by a bond or more, and to another place at each charge. Our plane-wave PAW DFT code relaxed each charge at fixed volume and spin, first in r²SCAN (500 eV) from distorted starts and from the neighbouring charges' structures, and then in HSE06 (450 eV) from the best of those, at Γ. Spin–orbit coupling and zero-point motion are left out. Charged cells have Kumagai and Oba's correction, and vertical levels that of Gake et al., both in our own code, with the film's dielectric constants from perturbation theory in r²SCAN, at Γ in one to three of its cells.", "known_error": "In our tests, mostly on vacancies, H and main-group guests in oxides and nitrides, a site's thermodynamic level in HSE06 moved by 0.05 eV in VASP at the same structures (root mean square), by 0.2 in a cell four times as large, and by 0.2 with 60% more starts, which moved a mean of six sites by 0.1. Most hardly moved, and a few by 1 eV or more. Those starts moved HSE06's vertical levels by 0.4 eV, and formation energies in both HSE06 and r²SCAN by 0.2, apart from two sites in Si₃N₄. Where we compared them, HSE06's gaps of such cells lay from about 1.5 eV under measured ones (SiO₂ and AlN) to about 1 over (Nb₂O₅), so whether a level near an edge is in a real film's gap isn't settled.", "check_against_measurements": "In HSE06, eleven vertical levels in amorphous oxides were 0.9 eV from measured absorption, photoemission and detrapping energies (root mean square), which misses our bar of 0.6, though an absorption also has the attraction that these leave out. The error in a change was 1.2 eV, against 2.1 for predicting none. HSE06's thermodynamic levels in two silicate glasses failed against redox potentials in melts: under 80% of pairs were in order, and changes were worse than predicting none. A melt compensates each charge and these cells don't, and the errors follow the defect's charge, by about 1 eV for each unit.", "definitions": "A level is the Fermi level at which two relaxed charges are equal in energy, whatever barrier lies between them. A vertical level keeps the atoms of its first charge, and has no attraction between electron and hole. Each method's edges are its own highest filled and lowest empty levels of the same cell with nothing added. They can be tail states, and they and the film's own traps can lie on the miscoordinated atoms that a fast quench leaves. U is the level at which a charge gains an electron less that at which it loses one. It is given only at sites where every carrier is on or beside the defect, so its mean needn't be the difference of the mean levels. A carrier counts as spread if under about half of it lies in a sphere of 15 atoms' volume. So small a cell can't hold a shallow, hydrogen-like state. A state with no unpaired electron is spin-restricted. Each method has its own state of each charge, which is the lowest that it found, except that one with a spread carrier has to be 0.7 eV lower to count, and one with a carrier trapped elsewhere 0.5 eV. Charges that weren't tried can be lower, as the film itself can trap further carriers. A bond is any contact within 0.45 Å of the covalent radii's sum that no third atom bridges at over 80°. Formation energies have the Fermi level at the method's own valence edge, and exchange atoms with O₂ molecules. They leave out what the glass itself gained, where undoing the defect shows a gain. That as first relaxed is of the vacancy where it was made, with no search. An atom's spin or share is that in its Voronoi cell.", "charges_tried": ["+2", "+1", "0", "−1", "−2"], "site": "9 of 12", "place_angstrom": [2.02, 0.41, 3.39], "bonds_of_the_O_that_was_there_in_r2scan": "Ta at 1.91, Ta at 2.00 Å", "the_host_cells_atoms_by_number_of_bonds_in_r2scan": {"O": {"2": 53, "3": 22}, "Ta": {"5": 11, "6": 16, "7": 3}}, "structure_before_relaxing_made_from_the_r2scan_host": {"lattice_angstrom": [[11.624, -0.407, 0.183], [-0.397, 11.579, -0.076], [0.184, -0.077, 10.814]], "positions_angstrom": {"O1": [2.91, 5.74, 5.23], "O2": [9.47, 3.87, 9.41], "O3": [9.46, 6.57, 5.04], "O4": [4.05, 11.35, 11.11], "O5": [1.87, 8.79, 4.01], "O6": [4.8, 4.68, 3.79], "O7": [8.58, 9.22, 6.25], "O8": [9.9, 10.97, 2.96], "O9": [0.18, 5.49, 5.6], "O10": [2.19, 9.93, 1.69], "O11": [-0.23, 8.32, 6.18], "O12": [9.39, 3.57, 1.46], "O13": [-0.16, 4.14, 3.32], "O14": [2.23, 11.22, 5.72], "O15": [3.24, 1.93, 1.43], "O16": [4.48, 6.99, 6.96], "O17": [4.44, 8.81, 9.88], "O18": [5.48, 8.97, 5.09], "O19": [1.56, 3.87, 1.14], "O20": [4.92, 6.21, 9.63], "O21": [5.24, 0.93, 8.6], "O22": [9.74, 9.31, 0.92], "O23": [8.48, 1.84, 3.33], "O24": [10.16, 2.31, 7.24], "O25": [7.59, 8.34, 3.46], "O26": [4.18, 1.59, 3.75], "O27": [10.09, -0.37, 7.92], "O28": [4.41, 3.44, 9.27], "O29": [1.49, 6.33, 2.96], "O30": [11.2, 1.51, 1.53], "O31": [-0.09, 6.08, 8.19], "O32": [5.13, 4.33, 6.66], "O33": [-0.27, 8.4, 2.58], "O34": [5.94, 2.55, 2.35], "O35": [7.23, 10.84, 2.43], "O36": [6.73, 3.68, 8.77], "O37": [1.76, 13.21, -1.05], "O38": [2.32, 7.27, 9.05], "O39": [6.88, 7.98, 7.79], "O40": [6.9, 8.16, 10.64], "O41": [7.65, 4.67, 3.51], "O42": [7.25, 4.02, 0.59], "O43": [9.58, 0.05, 10.85], "O44": [4.47, 10.83, 3.06], "O45": [11.07, 4.9, 0.4], "O46": [9.02, 6.4, 2.07], "O47": [0.69, 7.58, 11.17], "O48": [9.08, 4.74, 6.98], "O49": [2.39, 8.75, 6.8], "O50": [6.99, 10.84, 4.9], "O51": [8.37, 1.56, 9.04], "O52": [4.29, 4.05, 0.85], "O53": [3.9, 2.04, 6.41], "O54": [9.53, 7.35, 7.84], "O55": [-0.35, 10.74, 5.89], "O56": [5.95, 5.96, 11.87], "O57": [0.88, 0.93, 7.91], "O58": [3.18, -1.08, 8.9], "O59": [7.08, 11.04, 7.51], "O60": [3.07, 7.34, 1.13], "O61": [5.25, 8.53, 2.11], "O62": [0.72, -0.31, 0.19], "O63": [7.61, 5.75, 9.79], "O64": [0.04, 9.92, 8.49], "O65": [0.96, 2.04, 5.49], "O66": [4.92, 9.73, 7.63], "O67": [6.52, 6.42, 5.03], "O68": [6.92, -0.78, 10.13], "O69": [1.96, 4.55, 9.61], "O70": [7.03, 2.34, 6.74], "O71": [9.84, 0.5, 5.37], "O72": [8.9, 9.35, 9.11], "O73": [9.72, 6.78, 10.38], "O74": [2.49, 3.43, 3.85], "Ta75": [10.29, 7.63, 1.27], "Ta76": [10.3, 11.22, 1.13], "Ta77": [0.98, 6.12, 9.67], "Ta78": [8.75, 0.09, 3.91], "Ta79": [5.81, 4.73, 10.26], "Ta80": [4.82, 5.68, 5.52], "Ta81": [10.14, 9.24, 7.38], "Ta82": [10.43, 6.03, 6.7], "Ta83": [1.26, 9.54, 5.57], "Ta84": [11.37, 3.35, 1.74], "Ta85": [1.44, 5.05, 4.26], "Ta86": [9.15, 4.9, 10.83], "Ta87": [5.32, 2.56, 7.62], "Ta88": [5.12, -0.74, 9.55], "Ta89": [1.64, 8.18, 2.1], "Ta90": [2.95, 3.08, 10.59], "Ta91": [7.98, 7.63, 9.27], "Ta92": [4.91, 7.6, 0.51], "Ta93": [6.03, 9.7, 3.36], "Ta94": [8.53, -0.27, 9.2], "Ta95": [7.65, 3.27, 2.39], "Ta96": [1.54, -0.26, 9.19], "Ta97": [6.67, 9.5, 6.53], "Ta98": [4.18, 3.25, 2.73], "Ta99": [2.67, 1.37, 5.02], "Ta100": [3.47, 0.06, 2.2], "Ta101": [11.16, 0.83, 6.7], "Ta102": [8.04, 6.6, 3.88], "Ta103": [8.47, 3.08, 7.84], "Ta104": [3.69, 8.22, 8.07]}}, "gap_in_hse06_ev": 4.79, "gap_in_r2scan_ev": 3.71, "levels": [{"charges": "+2/+1", "above_valence_edge_in_hse06_ev": 4.49, "below_conduction_edge_in_hse06_ev": 0.3, "above_valence_edge_in_r2scan_ev": 3.6, "notes_on_hse06": ["Here a carrier lies mainly on the film's atoms beyond the defect's first neighbours at charge +1, in a trap that the film has anyway or that the defect made, or the defect has moved."]}, {"charges": "+1/0", "above_valence_edge_in_hse06_ev": 4.66, "below_conduction_edge_in_hse06_ev": 0.13, "above_valence_edge_in_r2scan_ev": 3.94, "notes_on_hse06": ["Here a carrier lies mainly on the film's atoms beyond the defect's first neighbours at charge +1, in a trap that the film has anyway or that the defect made, or the defect has moved."]}, {"charges": "0/−1", "above_valence_edge_in_hse06_ev": 4.47, "below_conduction_edge_in_hse06_ev": 0.32, "above_valence_edge_in_r2scan_ev": 3.53, "notes_on_hse06": ["Here a carrier lies mainly on the film's atoms beyond the defect's first neighbours at charge −1, in a trap that the film has anyway or that the defect made, or the defect has moved."]}, {"charges": "−1/−2", "above_valence_edge_in_hse06_ev": 5.14, "below_conduction_edge_in_hse06_ev": -0.35, "above_valence_edge_in_r2scan_ev": 4.44, "notes_on_hse06": ["Here it lies above the conduction edge, so charge −2 is at best metastable.", "Here a carrier lies mainly on the film's atoms beyond the defect's first neighbours at charge −1, in a trap that the film has anyway or that the defect made, or the defect has moved."]}, {"charges": "+1/−1", "above_valence_edge_in_hse06_ev": 4.57, "below_conduction_edge_in_hse06_ev": 0.23, "above_valence_edge_in_r2scan_ev": 3.73, "notes_on_hse06": ["Here a carrier lies mainly on the film's atoms beyond the defect's first neighbours at charge +1 and −1, in a trap that the film has anyway or that the defect made, or the defect has moved."]}], "vertical_levels": [{"from_charge": "0", "to_charge": "+1", "above_valence_edge_in_hse06_ev": 3.12, "below_conduction_edge_in_hse06_ev": 1.68}, {"from_charge": "−2", "to_charge": "−1", "above_valence_edge_in_hse06_ev": 3.53, "below_conduction_edge_in_hse06_ev": 1.26}], "neutral_formation_energy_as_first_relaxed_in_hse06_ev": 5.43, "states_in_hse06": [{"charge": "+2", "unpaired_electrons": 0, "lowest_of_the_charges_tried_at_fermi_levels": "below 4.49 eV", "formation_energy_in_hse06_ev": -3.72, "formation_energy_in_r2scan_ev": -1.91, "correction_included_in_hse06_ev": 0.04, "unpaired_electrons_tried_in_either_method": [0], "starts": {"HSE06": 1, "r²SCAN": 6}, "largest_force_ev_per_angstrom": 0.035, "relaxed_positions_of_atoms_that_moved_over_0.15_angstrom": {"O1": [2.95, 5.86, 5.05], "O4": [4.25, 11.17, 10.95], "O8": [10.08, 11.03, 3.01], "O10": [2.14, 10.15, 1.9], "O14": [2.08, 11.29, 5.24], "O15": [3.3, 1.84, 1.25], "O17": [4.54, 8.79, 9.67], "O26": [3.7, 1.38, 3.55], "O34": [5.84, 2.45, 2.5], "O35": [7.48, 10.68, 2.44], "O37": [1.62, 13.29, -1.11], "O44": [4.77, 10.94, 2.88], "O49": [2.36, 8.91, 6.79], "O57": [1.04, 0.85, 7.74], "O58": [3.3, -0.94, 8.9], "O59": [6.82, 10.89, 7.78], "O60": [3.08, 7.63, 1.07], "O66": [4.81, 9.7, 7.42], "O68": [6.98, -0.7, 10.27], "Ta87": [5.42, 2.68, 7.67], "Ta88": [5.41, -0.78, 9.17], "Ta93": [6.16, 9.65, 3.32], "Ta94": [8.58, -0.29, 9.34], "Ta99": [2.69, 1.55, 5.17], "Ta100": [3.79, -0.03, 1.86]}}, {"charge": "+1", "unpaired_electrons": 1, "carriers": "some trapped elsewhere in the film", "lowest_of_the_charges_tried_at_fermi_levels": "above 4.49 eV and below 4.57 eV", "formation_energy_in_hse06_ev": 0.77, "formation_energy_in_r2scan_ev": 1.69, "correction_included_in_hse06_ev": 0.05, "atoms_with_most_spin": [{"atom": "Ta87", "spin": 0.37, "from_where_the_vacancy_was_made_angstrom": 5.9, "bonds": "O at 1.93, O at 1.95, O at 1.98, O at 2.05, O at 2.06, O at 2.12 Å"}, {"atom": "Ta80", "spin": 0.12, "from_where_the_vacancy_was_made_angstrom": 6.3, "bonds": "O at 1.79, O at 1.90, O at 1.93, O at 1.99, O at 2.02 Å"}], "other_minima": [{"uncorrected_energy_over_this_in_hse06_ev": 0.15, "unpaired_electrons": 1}], "unpaired_electrons_tried_in_either_method": [1], "starts": {"HSE06": 3, "r²SCAN": 10}, "largest_force_ev_per_angstrom": 0.026, "relaxed_positions_of_atoms_that_moved_over_0.15_angstrom": {"O1": [2.94, 5.87, 5.04], "O4": [4.23, 11.16, 10.98], "O8": [10.06, 11.02, 3.03], "O10": [2.12, 10.16, 1.91], "O14": [2.05, 11.29, 5.19], "O15": [3.31, 1.83, 1.25], "O17": [4.55, 8.78, 9.67], "O26": [3.71, 1.38, 3.56], "O29": [1.48, 6.37, 2.81], "O34": [5.85, 2.45, 2.49], "O35": [7.47, 10.68, 2.45], "O37": [1.61, 13.28, -1.11], "O44": [4.75, 10.92, 2.9], "O49": [2.34, 8.94, 6.78], "O57": [1.05, 0.84, 7.72], "O59": [6.83, 10.86, 7.8], "O60": [3.09, 7.64, 1.08], "O65": [0.85, 2.01, 5.37], "O66": [4.81, 9.72, 7.4], "O68": [6.98, -0.64, 10.3], "Ta87": [5.41, 2.69, 7.64], "Ta88": [5.41, -0.75, 9.19], "Ta94": [8.57, -0.29, 9.35], "Ta99": [2.67, 1.57, 5.16], "Ta100": [3.78, -0.03, 1.88]}}, {"charge": "0", "unpaired_electrons": 0, "carriers": "on or beside the defect", "formation_energy_in_hse06_ev": 5.43, "formation_energy_in_r2scan_ev": 5.63, "other_minima": [{"uncorrected_energy_over_this_in_hse06_ev": -0.29, "unpaired_electrons": 2, "carriers": "some trapped elsewhere in the film"}], "unpaired_electrons_tried_in_either_method": [0, 2], "starts": {"HSE06": 2, "r²SCAN": 9}, "largest_force_ev_per_angstrom": 0.045, "relaxed_positions_of_atoms_that_moved_over_0.15_angstrom": {"O10": [2.11, 10.08, 1.95], "O53": [4.05, 1.96, 6.32], "O60": [3.08, 7.5, 1.16], "O65": [0.9, 1.86, 5.29], "Ta100": [3.62, 0.15, 2.28]}}, {"charge": "−1", "unpaired_electrons": 1, "carriers": "some trapped elsewhere in the film", "lowest_of_the_charges_tried_at_fermi_levels": "above 4.57 eV", "formation_energy_in_hse06_ev": 9.9, "formation_energy_in_r2scan_ev": 9.16, "correction_included_in_hse06_ev": 0.16, "atoms_with_most_spin": [{"atom": "Ta89", "spin": -0.62, "from_where_the_vacancy_was_made_angstrom": 3.9, "bonds": "O at 1.91, O at 1.97, O at 2.04, O at 2.08, O at 2.08, O at 2.27 Å"}, {"atom": "Ta87", "spin": 0.4, "from_where_the_vacancy_was_made_angstrom": 5.9, "bonds": "O at 1.92, O at 1.96, O at 1.97, O at 2.05, O at 2.06, O at 2.12 Å"}, {"atom": "Ta82", "spin": 0.25, "from_where_the_vacancy_was_made_angstrom": 7.0, "bonds": "O at 1.92, O at 1.93, O at 1.97, O at 1.98, O at 2.04, O at 2.12 Å"}, {"atom": "Ta77", "spin": 0.22, "from_where_the_vacancy_was_made_angstrom": 7.3, "bonds": "O at 1.84, O at 1.87, O at 1.89, O at 2.04, O at 2.18 Å"}], "trapped_pairs": [{"what": "a pair of electrons", "mainly_on": [{"atom": "Ta89", "share": 0.54, "from_where_the_vacancy_was_made_angstrom": 3.9, "bonds": "O at 1.91, O at 1.97, O at 2.04, O at 2.08, O at 2.08, O at 2.27 Å"}]}], "other_minima": [{"uncorrected_energy_over_this_in_hse06_ev": 0.2, "unpaired_electrons": 1}], "unpaired_electrons_tried_in_either_method": [1], "starts": {"HSE06": 3, "r²SCAN": 11}, "largest_force_ev_per_angstrom": 0.026, "relaxed_positions_of_atoms_that_moved_over_0.15_angstrom": {"O1": [2.93, 5.81, 5.03], "O4": [4.25, 11.18, 10.97], "O6": [4.8, 4.53, 3.77], "O8": [10.11, 11.03, 3.05], "O10": [2.16, 10.27, 1.96], "O14": [2.05, 11.33, 5.23], "O15": [3.28, 1.85, 1.27], "O17": [4.58, 8.8, 9.67], "O18": [5.6, 8.89, 5.02], "O24": [10.26, 2.32, 7.39], "O26": [3.77, 1.38, 3.58], "O29": [1.47, 6.29, 2.78], "O33": [-0.32, 8.27, 2.65], "O34": [5.84, 2.42, 2.44], "O35": [7.54, 10.66, 2.45], "O44": [4.83, 10.94, 2.91], "O49": [2.35, 8.96, 6.78], "O57": [1.04, 0.85, 7.75], "O59": [6.86, 10.88, 7.8], "O60": [3.11, 7.68, 1.04], "O66": [4.83, 9.74, 7.4], "O68": [7.0, -0.65, 10.3], "Ta87": [5.42, 2.69, 7.63], "Ta88": [5.41, -0.75, 9.2], "Ta93": [6.19, 9.63, 3.32], "Ta94": [8.58, -0.27, 9.35], "Ta99": [2.68, 1.59, 5.16], "Ta100": [3.83, 0.0, 1.9]}}, {"charge": "−2", "unpaired_electrons": 0, "carriers": "on or beside the defect", "formation_energy_in_hse06_ev": 15.04, "formation_energy_in_r2scan_ev": 13.6, "correction_included_in_hse06_ev": 0.21, "other_minima": [{"uncorrected_energy_over_this_in_hse06_ev": 0.11, "unpaired_electrons": 0, "carriers": "some spread over the cell"}], "unpaired_electrons_tried_in_either_method": [0], "starts": {"HSE06": 2, "r²SCAN": 11}, "largest_force_ev_per_angstrom": 0.011, "relaxed_positions_of_atoms_that_moved_over_0.15_angstrom": {"O1": [2.89, 5.58, 5.29], "O4": [4.2, 11.25, 11.22], "O5": [2.02, 9.02, 3.99], "O6": [4.83, 4.52, 3.95], "O8": [9.91, 10.83, 2.91], "O10": [2.06, 10.2, 1.76], "O11": [-0.37, 8.23, 6.24], "O13": [-0.22, 4.31, 3.24], "O14": [2.9, 11.31, 6.07], "O16": [4.35, 7.12, 6.87], "O19": [1.37, 3.67, 0.98], "O26": [3.78, 1.6, 3.72], "O29": [1.46, 6.54, 3.08], "O30": [11.02, 1.47, 1.67], "O32": [5.22, 4.44, 6.83], "O44": [4.62, 10.96, 3.09], "O49": [2.3, 8.99, 6.72], "O50": [7.14, 10.83, 4.86], "O53": [4.02, 2.18, 6.54], "O57": [1.12, 0.83, 7.69], "O60": [3.08, 7.55, 1.22], "O65": [1.07, 2.4, 5.5], "O71": [10.07, 0.58, 5.15], "O74": [2.39, 3.75, 3.41], "Ta83": [1.51, 10.24, 5.39], "Ta87": [5.44, 2.58, 7.71], "Ta89": [1.66, 8.39, 2.25], "Ta94": [8.63, -0.23, 9.07], "Ta99": [2.67, 1.35, 5.32], "Ta100": [3.61, 0.12, 2.25], "Ta101": [11.39, 0.73, 6.49], "Ta103": [8.64, 3.05, 7.77], "Ta104": [3.54, 8.41, 7.93]}}]}